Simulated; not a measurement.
{"formula": "CaLaCo4Si2", "space_group": "P-6m2", "property": "altermagnetism and spin splitting", "method": {"name": "r²SCAN", "program": "dft", "known_error": "Its classing of a given order agreed with a second analysis for all 137 antiferromagnets in our tests, so it is as sure as the calculated order and structure."}, "notes": ["The remaining notes are on the crystal's structure and ground state.", "r²SCAN puts the magnetic metals Cr, Fe and Co too low in energy beside many of their compounds, so one that has been made can seem unstable, most of all where that element is among its competing phases.", "r²SCAN can give a metal moments that are too large, or that the real one lacks, and can choose the wrong order."], "caution": "The crystal's structure or ground state is in some doubt; see the notes after the results.", "values": {"is_altermagnet": false, "largest_spin_moment_within_a_sphere_μB": 1.66, "best_other_order_less_best_altermagnet_meV_per_magnetic_atom": -5.8}, "structure": {"cell": {"a": 4.046, "c": 10.33}, "sites": [["Ca", "1a", 0, 0, 0], ["La", "1d", "1/3", "2/3", 0.5], ["Co", "2g", 0, 0, 0.2653], ["Co", "2h", "1/3", "2/3", 0.2239], ["Si", "2i", "2/3", "1/3", 0.2543]], "relaxed_in": "r²SCAN", "starting_structure": "a calculated one from the Open Quantum Materials Database"}, "ground_state": {"method": "r²SCAN", "program": "dft", "energy_above_hull_meV_per_atom": 82, "magnetic_order": "antiferromagnetic", "kind_of_order_is_decided_in_this_method": false}, "notes_on_the_results": {"notes": ["In the calculated order, spins are parallel out to 4.05 Å, and opposed in all of the Co2–Co2 pairs at 4.63 Å and in none of the Co1–Co2 pairs at 4.69 Å. An element's sites are numbered as they come in the structure. The real crystal's pattern can be another.", "It isn't an altermagnet, since a translation takes one spin's atoms to the other's, which makes the two spins' bands the same at every k-point. Of the orders that were searched, the best altermagnet lies 5.8 meV per Co higher. That compares the best order of each sort on the structure and k-points of the search's rougher runs, and so leaves out what each gains by relaxing. The two oppose about the same shares of the near pairs of spins, so a list of orders by those shares may show them as one.", "The remaining notes are on the crystal's structure and ground state.", "The magnetic order is undecided, since the lowest states are too close to rank with confidence."]}}